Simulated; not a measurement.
{"material": "amorphous SiO₂/largely crystalline HfO₂ with an oxide layer of 75% U and 25% Al", "family": "dipole layers between amorphous silica and largely crystalline hafnia", "design": {"dopant": "U", "codopant": "Al", "share": 25}, "added_cations_1e14_per_cm2": {"Al": 1.81, "U": 5.44}, "method": "Learned potentials made this structure. NEP89 quenched the two films, and PET-MAD relaxed them, and then, with every mass set to 25 u, melted the middle of the stack at 5000 K, held it at 3200 K for 4.5 ps, cooled it to 1400 K in 9 ps and then to 100 K, and relaxed it. r²SCAN at 500 eV (PAW, Γ point, dipole correction) then relaxed it for up to 12 steps, towards 0.12 eV/Å. Atoms tagged 0 stayed where the potentials put them, and those tagged 2 moved as one body. The undoped stacks' and crystalline oxides' values were calculated beforehand in the DFT code, with the same PAW files. A threshold shift is the vacuum step of a blank, which is the same stack with a layer of HfO₂, less this stack's.", "check_against_measurements": "This method missed its check: for six elements, differences between mean shifts were 0.32 V off, where 0.25 was allowed and predicting no change gives 0.44. That supports a large change's direction, and not its size. The other quantities are unchecked. Measured with Al alone, in other stacks: +40 mV for each 10¹⁴/cm² (Suarez-Segovia et al., IEEE Electron Device Letters), and +0.12 V for 0.56 nm of its oxide (Zheng et al., IEEE Transactions on Electron Devices, 2022). No measured shift was compared for U.", "limits": "There is no silicon channel, gate metal or fixed charge, and the layer was put at the interface by hand. The potentials have no explicit long-range electrostatics. PET-MAD's energies favour large dipoles more than r²SCAN's do, so it probably exaggerates differences between layers. The slab's free faces can set its gap. The melt's height is fixed by an assumed volume for each oxide, which the added thickness mostly repeats.", "note": "This is one small glass. Its step scatters from glass to glass by 0.6 to 1.2 V, depending on the layer, so only the mean of many is a prediction. A state's shares are as the DFT code divides it among the atoms, and another division would give other shares.", "zero_of_the_shifts": "The blank only adds HfO₂ to HfO₂, which should shift nothing, yet its vacuum step lies 0.26 ± 0.05 V from that of the stack with no layer, for an unknown cause. So the zero of these shifts is unsure by about that much, and those from the blank were mostly more negative than the measured ones. This layer's mean shift is negative from the blank and positive from the stack with no layer, so the calculation doesn't show which way it moves a threshold.", "threshold_shift_of_all_cells_V": {"mean": -0.113, "standard_error": 0.063, "cells": 118, "mean_from_the_stack_with_no_layer": 0.161}, "r2SCAN": {"vacuum_step_hafnia_less_silica_eV": -2.18, "slab_gap_eV": 1.569, "highest_filled_state_shares": {"O": 0.95, "Si": 0.04, "Hf": 0.0, "U": 0.0, "Al": 0.01}, "lowest_empty_state_shares": {"O": 0.08, "Si": 0.0, "Hf": 0.0, "U": 0.92, "Al": 0.0}, "threshold_shift_V": 1.384, "largest_force_left_eV_per_angstrom": 0.076, "dopants": {"Al": {"effective_coordination_number": 3.98, "oxygen_bond_angstrom": 1.767, "share_of_its_oxygens_on_Si": 0.5, "share_of_its_oxygens_on_Hf": 0.25}, "U": {"effective_coordination_number": 4.61, "oxygen_bond_angstrom": 2.01, "share_of_its_oxygens_on_Si": 0.29, "share_of_its_oxygens_on_Hf": 0.29}}, "Si_O_Si_bridges": 40, "oxygens_on_one_Si": 16, "O_O_bonds": 0}, "structure_from_the_learned_potentials": {"cell_angstrom": [10.5, 10.5, 30.0], "elements": "O Si O O Si O O O Si O O O Si Si O O Si O O Si Si Si O O O O O O O Si Si O O Si O Si Si O Si O O O O O O O Si O O Si O Si O Si O Si O O O Si O O O Si O O Si Si O O O O O O Hf O O Hf O Hf O Hf O O Hf O O O O O O Hf O O Hf Hf O O Hf O Hf O O O O O O Hf Hf Hf O Hf O Hf Hf O Hf O O O O Hf O O O Hf Hf O O Hf O O O Hf O O Hf O O O Hf O O O O O O O O O U O U O O O Al O O O O U U O O O O U O U Al O O", "tags": "11101001111001111000000001101101110011010000100011111010011010010000101122212222121121212211212111112211211111222112112211221221122212111222122111111111111111111111111111111", "positions_angstrom": [[2.786, 6.071, 17.027], [1.836, 2.31, 13.346], [6.006, 6.237, 9.107], [5.727, 4.44, 7.331], [2.592, 8.155, 10.808], [9.86, 3.636, 5.932], [4.069, 10.345, 7.67], [1.166, 7.562, 14.568], [1.895, 4.726, 17.382], [6.963, 3.925, 9.741], [4.091, 7.815, 10.2], [3.89, 1.062, 5.328], [5.192, 7.603, 6.116], [5.836, 1.524, 10.982], [0.167, 6.006, 12.519], [3.291, 5.655, 9.024], [1.675, 5.921, 9.207], [2.062, 2.992, 5.68], [9.553, 6.292, 6.09], [6.739, 4.906, 8.489], [4.602, 10.347, 6.125], [10.162, 10.208, 6.558], [0.714, 2.523, 7.868], [4.682, 3.587, 5.244], [3.867, 2.398, 7.586], [1.335, 3.549, 12.518], [2.195, 1.073, 12.363], [0.279, 1.008, 5.76], [8.937, 2.301, 9.167], [8.582, 8.727, 9.37], [3.622, 2.554, 5.967], [0.953, 4.762, 9.993], [7.384, 1.892, 11.248], [8.956, 8.973, 11.712], [6.201, 0.14, 6.293], [4.479, 6.776, 8.959], [0.776, 7.381, 12.975], [0.647, 1.386, 10.263], [4.22, 1.172, 8.612], [3.167, 1.337, 9.808], [7.399, 4.626, 5.356], [4.439, 8.884, 5.418], [8.222, 4.952, 7.803], [5.248, 6.187, 5.321], [5.637, 1.341, 9.36], [1.017, 6.368, 7.797], [5.783, 4.693, 5.739], [9.318, 7.638, 8.425], [9.42, 9.77, 10.352], [0.024, 1.503, 15.865], [2.198, 9.681, 10.621], [2.036, 0.758, 10.786], [8.007, 5.274, 16.004], [8.778, 4.847, 6.256], [5.475, 0.084, 11.664], [7.301, 9.563, 6.795], [8.658, 9.953, 6.016], [7.606, 7.647, 17.582], [2.287, 7.712, 12.348], [10.303, 7.266, 7.181], [8.03, 7.954, 10.75], [10.142, 0.188, 8.112], [4.367, 7.405, 7.486], [8.181, 3.047, 10.408], [7.586, 9.566, 8.398], [0.325, 8.695, 6.527], [10.347, 1.604, 8.879], [0.586, 2.57, 6.252], [9.166, 3.854, 11.338], [6.732, 8.081, 6.393], [0.941, 1.852, 14.592], [1.494, 7.331, 9.995], [8.92, 9.552, 22.742], [5.42, 6.829, 22.941], [1.921, 8.303, 24.327], [2.971, 7.924, 19.833], [3.662, 1.907, 24.751], [0.167, 0.467, 23.221], [5.413, 4.3, 22.744], [0.167, 5.716, 23.228], [8.609, 8.025, 15.327], [5.422, 8.302, 24.332], [3.572, 5.159, 20.899], [2.056, 2.638, 19.605], [7.168, 0.465, 23.228], [8.56, 7.803, 19.923], [7.166, 1.905, 24.756], [9.287, 2.888, 18.832], [0.17, 9.598, 24.694], [1.918, 6.828, 22.939], [7.932, 9.731, 12.734], [8.794, 3.999, 20.576], [1.917, 1.579, 22.935], [3.036, 5.674, 14.022], [8.914, 3.052, 24.332], [2.018, 9.521, 20.527], [3.688, 0.052, 21.162], [10.461, 7.846, 17.684], [9.064, 3.956, 17.13], [6.674, 7.457, 13.529], [1.915, 3.051, 24.328], [7.173, 9.598, 24.704], [4.686, 2.369, 19.699], [0.078, 5.531, 21.064], [3.67, 7.159, 24.751], [4.902, 10.124, 18.543], [7.216, 2.892, 20.776], [5.54, 3.89, 20.63], [0.309, 1.578, 19.307], [3.703, 6.348, 18.97], [0.167, 1.904, 24.752], [3.668, 5.716, 23.226], [8.919, 6.829, 22.94], [3.488, 1.719, 18.299], [1.666, 4.178, 20.718], [8.917, 1.582, 22.939], [10.297, 6.797, 19.411], [5.112, 7.387, 17.966], [3.672, 9.601, 24.702], [0.171, 7.156, 24.755], [5.983, 3.452, 14.685], [9.086, 9.576, 20.654], [5.425, 9.549, 22.746], [5.418, 1.578, 22.942], [7.182, 5.488, 21.053], [8.921, 8.302, 24.329], [7.167, 5.714, 23.229], [5.866, 7.99, 20.392], [5.465, 5.196, 19.097], [3.667, 0.465, 23.225], [7.158, 4.347, 24.706], [1.924, 9.55, 22.741], [2.034, 0.229, 18.951], [5.414, 3.053, 24.33], [7.272, 0.029, 21.012], [0.245, 0.303, 21.082], [5.457, 9.867, 20.466], [8.909, 4.301, 22.748], [7.172, 7.155, 24.756], [1.915, 4.3, 22.745], [6.869, 6.727, 19.286], [0.16, 4.347, 24.702], [3.663, 4.35, 24.702], [9.108, 2.373, 15.801], [0.354, 8.306, 20.596], [10.23, 8.563, 12.579], [10.234, 10.407, 15.833], [0.706, 1.832, 17.287], [5.105, 6.149, 15.388], [0.425, 4.624, 16.768], [4.598, 4.032, 13.257], [4.706, 1.474, 16.695], [6.942, 6.914, 15.567], [7.032, 3.05, 17.325], [7.66, 10.476, 16.818], [5.926, 8.764, 15.71], [0.24, 4.541, 11.58], [4.903, 2.627, 11.712], [4.23, 8.856, 13.63], [2.935, 3.523, 17.41], [0.022, 2.955, 20.964], [9.083, 9.181, 17.037], [6.592, 1.865, 15.926], [8.79, 5.39, 18.899], [1.602, 5.37, 18.976], [9.499, 10.41, 18.869], [5.564, 5.255, 12.415], [3.17, 7.229, 15.049], [6.279, 0.768, 14.415], [6.009, 9.331, 13.216], [4.92, 8.988, 17.198], [3.359, 8.7, 16.297], [3.307, 2.769, 14.036]]}, "structure_after_r2SCAN": {"cell_angstrom": [10.5, 10.5, 30.0], "elements": "O Si O O Si O O O Si O O O Si Si O O Si O O Si Si Si O O O O O O O Si Si O O Si O Si Si O Si O O O O O O O Si O O Si O Si O Si O Si O O O Si O O O Si O O Si Si O O O O O O Hf O O Hf O Hf O Hf O O Hf O O O O O O Hf O O Hf Hf O O Hf O Hf O O O O O O Hf Hf Hf O Hf O Hf Hf O Hf O O O O Hf O O O Hf Hf O O Hf O O O Hf O O Hf O O O Hf O O O O O O O O O U O U O O O Al O O O O U U O O O O U O U Al O O", "tags": "11101001111001111000000001101101110011010000100011111010011010010000101122212222121121212211212111112211211111222112112211221221122212111222122111111111111111111111111111111", "positions_angstrom": [[2.906, 5.809, 16.834], [1.942, 2.211, 13.294], [6.007, 6.238, 9.117], [5.727, 4.44, 7.331], [2.573, 8.117, 10.798], [9.86, 3.636, 5.932], [4.069, 10.345, 7.67], [1.235, 7.388, 14.564], [2.029, 4.459, 17.218], [6.981, 3.934, 9.755], [4.082, 7.804, 10.208], [3.89, 1.062, 5.328], [5.192, 7.603, 6.116], [5.849, 1.495, 10.959], [0.243, 5.871, 12.514], [3.302, 5.643, 9.024], [1.679, 5.868, 9.187], [2.062, 2.992, 5.68], [9.553, 6.292, 6.09], [6.739, 4.906, 8.489], [4.602, 10.347, 6.125], [10.162, 10.208, 6.558], [0.714, 2.523, 7.868], [4.682, 3.587, 5.244], [3.867, 2.398, 7.586], [1.431, 3.436, 12.455], [2.26, 0.958, 12.328], [0.279, 1.008, 5.76], [8.928, 2.279, 9.168], [8.588, 8.728, 9.35], [3.622, 2.554, 5.967], [0.979, 4.677, 9.949], [7.386, 1.876, 11.246], [9.018, 8.921, 11.684], [6.201, 0.14, 6.293], [4.479, 6.776, 8.959], [0.799, 7.26, 12.969], [0.646, 1.369, 10.266], [4.22, 1.172, 8.612], [3.174, 1.295, 9.811], [7.399, 4.626, 5.356], [4.439, 8.884, 5.418], [8.222, 4.952, 7.803], [5.248, 6.187, 5.321], [5.646, 1.333, 9.348], [1.017, 6.368, 7.797], [5.783, 4.693, 5.739], [9.318, 7.638, 8.425], [9.528, 9.681, 10.337], [0.156, 1.266, 15.766], [2.132, 9.62, 10.555], [2.029, 0.7, 10.75], [8.062, 5.065, 15.881], [8.778, 4.847, 6.256], [5.523, 0.017, 11.615], [7.301, 9.563, 6.795], [8.658, 9.953, 6.016], [7.735, 7.433, 17.444], [2.287, 7.707, 12.363], [10.303, 7.266, 7.181], [7.969, 8.003, 10.745], [10.142, 0.188, 8.112], [4.367, 7.405, 7.486], [8.187, 3.034, 10.406], [7.586, 9.566, 8.398], [0.325, 8.695, 6.527], [10.347, 1.604, 8.879], [0.586, 2.57, 6.252], [9.202, 3.788, 11.354], [6.732, 8.081, 6.393], [1.014, 1.722, 14.5], [1.483, 7.234, 10.047], [9.099, 9.23, 22.602], [5.6, 6.507, 22.801], [2.101, 7.982, 24.187], [3.113, 7.614, 19.624], [3.842, 1.586, 24.611], [0.347, 0.145, 23.081], [5.593, 3.978, 22.605], [0.347, 5.394, 23.088], [8.752, 7.781, 15.205], [5.602, 7.981, 24.192], [3.738, 4.852, 20.741], [2.208, 2.349, 19.47], [7.348, 0.143, 23.088], [8.726, 7.493, 19.808], [7.346, 1.583, 24.616], [9.453, 2.632, 18.678], [0.35, 9.277, 24.554], [2.098, 6.507, 22.799], [8.04, 9.763, 12.69], [8.957, 3.712, 20.439], [2.097, 1.258, 22.795], [2.994, 5.542, 13.807], [9.094, 2.73, 24.192], [2.191, 9.21, 20.382], [3.86, -0.27, 21.018], [10.599, 7.59, 17.569], [9.167, 3.74, 17.017], [6.914, 7.331, 13.378], [2.094, 2.729, 24.188], [7.353, 9.277, 24.564], [4.835, 2.088, 19.57], [0.245, 5.235, 20.918], [3.85, 6.837, 24.611], [5.053, 9.823, 18.414], [7.384, 2.606, 20.622], [5.705, 3.602, 20.486], [0.457, 1.293, 19.182], [3.858, 6.029, 18.792], [0.346, 1.582, 24.612], [3.848, 5.394, 23.086], [9.099, 6.508, 22.8], [3.617, 1.448, 18.181], [1.832, 3.892, 20.576], [9.097, 1.26, 22.799], [10.47, 6.51, 19.274], [5.256, 7.058, 17.75], [3.852, 9.28, 24.563], [0.351, 6.835, 24.615], [6.144, 3.188, 14.518], [9.26, 9.264, 20.524], [5.605, 9.228, 22.606], [5.598, 1.256, 22.802], [7.362, 5.198, 20.906], [9.101, 7.981, 24.189], [7.347, 5.393, 23.089], [5.984, 7.681, 20.217], [5.646, 4.907, 18.948], [3.847, 0.144, 23.085], [7.338, 4.026, 24.566], [2.104, 9.228, 22.602], [2.191, -0.062, 18.83], [5.594, 2.731, 24.191], [7.448, -0.294, 20.871], [0.419, -0.002, 20.938], [5.63, 9.568, 20.333], [9.088, 3.98, 22.608], [7.352, 6.833, 24.617], [2.094, 3.978, 22.605], [7.034, 6.441, 19.145], [0.34, 4.025, 24.562], [3.843, 4.028, 24.563], [9.234, 2.124, 15.742], [0.518, 8.01, 20.455], [10.216, 8.405, 12.588], [10.354, 10.168, 15.672], [0.892, 1.526, 17.172], [5.152, 5.872, 15.066], [0.55, 4.339, 16.624], [4.68, 3.96, 13.267], [4.888, 1.248, 16.604], [7.047, 6.699, 15.422], [7.153, 2.843, 17.163], [7.811, 10.22, 16.686], [6.025, 8.483, 15.572], [0.305, 4.425, 11.541], [4.9, 2.582, 11.694], [4.408, 8.568, 13.431], [3.096, 3.278, 17.288], [0.182, 2.661, 20.823], [9.241, 8.931, 16.906], [6.729, 1.611, 15.796], [8.94, 5.126, 18.739], [1.752, 5.079, 18.816], [9.642, 10.129, 18.733], [5.602, 5.167, 12.349], [3.259, 7.036, 14.886], [6.277, 0.46, 14.355], [6.143, 9.152, 13.014], [5.016, 8.687, 17.082], [3.457, 8.471, 16.179], [3.38, 2.672, 14.028]]}, "run_times": ["melt and quench of 2 cells with the learned potential PET-MAD, 64 runs (173 atoms): 2,999 to 6,741 s each on 4 vCPUs (AMD EPYC, Intel Xeon).", "r²SCAN relaxation, 126 runs (173 atoms): 633 to 6,068 s each on 16 vCPUs (AMD EPYC, Intel Xeon).", "HSE06 single point, 4 runs (173 atoms): 687 to 966 s each on 16 vCPUs (AMD EPYC, Intel Xeon)."]}